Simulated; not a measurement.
{"formula": "Co5Mn3O16", "space_group": "Cm", "property": "refractive index and optical absorption", "method": {"name": "r²SCAN+U by independent particles, moved to HSE06's gap, without excitons, local fields, phonons or spin–orbit coupling", "program": "dft", "known_error": "We have no test on magnets, and in our tests on 54 other crystals with direct gaps over 1.2 eV, it missed the refractive index measured below the gap by 3% on average."}, "notes": ["In a magnet one shift for all transitions is crude, and those within an ion's own shell, which colour many such crystals, are missing.", "The onsets share the error of HSE06's gap. In our tests on 44 magnetic insulators of 3d metals, HSE06 missed the measured gap, mostly an edge of absorption, by 0.7 eV on average, and was usually too wide.", "The remaining notes are on the crystal's structure and ground state.", "In our tests on oxides, the gap in r²SCAN with a U missed measured ones by 0.5 eV on average, and was about as often too wide as too narrow.", "r²SCAN+U can choose the wrong magnetic order, or give one to a crystal that really has none."], "caution": "The crystal's structure or ground state is in some doubt; see the notes after the results.", "values": {"refractive_index_at_long_wavelengths": 2.91, "electronic_permittivity": 8.47, "refractive_index_at_589_nm": 3.51, "refractive_index_at_589_nm_by_polarisation": {"at 39° from a": 3.29, "along b": 3.56, "at 40° from c": 3.67}, "birefringence_at_long_wavelengths": 0.17, "birefringence_at_589_nm": 0.383, "abbe_number": null, "onset_of_direct_absorption_at_1_per_μm_eV": 2.18, "onset_above_band_gap_eV": 0.05, "onset_of_direct_absorption_at_10_per_μm_eV": 2.36, "direct_absorption_at_589_nm_per_μm": 0, "efficiency_of_an_ideal_solar_cell_0.5_μm_thick_by_direct_absorption_percent": 18.5}, "structure": {"cell": {"a": 9.669, "b": 5.621, "c": 8.495, "beta": 90.85}, "sites": [["Co", "2a", 0, 0, 0], ["Co", "2a", 0.1664, 0, 0.2811], ["Co", "2a", 0.5014, 0, 0.7787], ["Co", "4b", 0.4177, 0.2485, 0.5015], ["Mn", "2a", 0.6663, 0, 0.5061], ["Mn", "4b", 0.2494, 0.2482, 0.006], ["O", "2a", 0.1675, 0, 0.8912], ["O", "2a", 0.3127, 0, 0.1402], ["O", "2a", 0.3566, 0, 0.6309], ["O", "2a", 0.5003, 0, 0.3909], ["O", "2a", 0.662, 0, 0.8952], ["O", "2a", 0.8341, 0, 0.1147], ["O", "2a", 0.8358, 0, 0.6141], ["O", "2a", 1.0018, 0, 0.3996], ["O", "4b", 0.0723, 0.2791, 0.6366], ["O", "4b", 0.0913, 0.2158, 0.136], ["O", "4b", 0.2514, 0.2484, 0.3961], ["O", "4b", 0.4175, 0.2515, 0.8956]], "relaxed_in": "r²SCAN+U (U = 2.3 eV on Co and 1.7 eV on Mn)", "starting_structure": "a calculated one from the Materials Project"}, "ground_state": {"method": "r²SCAN+U", "program": "dft", "energy_above_hull_meV_per_atom": 150, "magnetic_order": "antiferromagnetic"}, "notes_on_the_results": {"notes": ["Every transition is moved up by 1.07 eV, which makes the least direct gap 2.18 eV, as in HSE06. The band gap in HSE06 is 2.13 eV, and without phonons nothing is absorbed between the two.", "The transition across r²SCAN+U's least direct gap is weak: its Kane energy 2|p|²/m is 0.03 eV, as a mean over polarisations. The first transition at that point whose mean Kane energy is 1 eV or more lies 2.07 eV higher.", "Some polarisation reaches 1 per μm at 2.18 eV, and at 2.32 eV all of them do, a spread of 0.15 eV. The first polarisation lies along b and the last at 24° from a, 90° apart.", "Up to 9 eV, the mean ε₂, smoothed by 0.1 eV, has a peak of 12 at 4.8 eV.", "The mean index rises by 0.3042 from 656 to 486 nm, for an Abbe number of 8.3, which doesn't count, since the crystal absorbs at or near those wavelengths.", "Sunlight (AM1.5G) offers 12.0 mA/cm² above the band gap of 2.13 eV, of which a film 500 nm thick on a mirror, with no reflection at its front, absorbs 11.0 by direct transitions. With only the radiative loss of a perfect absorber with that gap, a film's efficiency would be 18.5%.", "The remaining notes are on the crystal's structure and ground state.", "In rougher runs, whose k-points may differ, another magnetic order lies only 1.9 meV per Co or Mn atom above the one that is given, and has a gap in r²SCAN+U that is about 0.3 eV narrower."]}, "run_times": {"this_property": ["HSE06 single point with band energies (48 atoms, 18 k-points, bands at 8 k-points, spin-polarised): 2.1 min on 32 vCPUs (AMD EPYC).", "r²SCAN+U single point with independent-particle optics (48 atoms, 96 k-points, 48-point k-mesh for the optics, 420 bands, k·p interpolation between the k-points, spin-polarised): 5.0 min on 16 vCPUs (AMD EPYC).", "r²SCAN+U single point with independent-particle optics (48 atoms, 96 k-points, 1 k-point for the optics, 138 empty bands, spin-polarised): 15 min on 16 vCPUs (AMD EPYC).", "Together these used 6.3 vCPU-hours."]}}